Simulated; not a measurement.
{"formula": "ZnBeTe2", "space_group": "Cm", "property": "Bader charges", "method": {"name": "r²SCAN+rVV10, with Bader's analysis of the density", "program": "our DFT code", "known_error": "In our tests on over 100 crystals, our DFT code's and VASP's mean charges of an element differed by 0.01 e in the median, and by about 0.3 e at most, in perchlorates, where our DFT code's match a calculation with all the electrons."}, "notes": ["Sites are numbered by element in the order of the structure's list, and are given only where an element's atoms differ by 0.05 e or more.", "A Bader charge is not an oxidation state: in a salt it's usually smaller, and in an alloy it also counts how the atoms share the space.", "Our own script averages the atoms' charges, and gives any maximum of the density on a bond between two like atoms of a non-metal or metalloid to those atoms.", "The values leave out spin–orbit coupling.", "The remaining notes are on the crystal's structure and ground state.", "The gap in r²SCAN+rVV10 is typically 20 to 30% too narrow, by our tests.", "With spin–orbit coupling a gap in r²SCAN+rVV10 is usually too narrow, so it needn't be nearer the real one than the gap without."], "values": {"mean_charges_e": {"Zn": 0.58, "Be": 1.55, "Te": -1.06}, "charges_of_unlike_sites_e": {"Te1": -1.06, "Te2": -1.29, "Te3": -1.06, "Te4": -0.84}, "mean_basin_volumes_Å3": {"Zn": 16.3, "Be": 3.2, "Te": 40.7}}, "structure": {"cell": {"a": 15.374, "b": 4.125, "c": 7.168, "beta": 117.48}, "sites": [["Zn", "2a", 0, 0, 0], ["Zn", "2a", 0.2434, 0, 0.9112], ["Be", "2a", 0.4943, 0, 0.4907], ["Be", "2a", 0.7498, 0, 0.418], ["Te", "2a", 0.0524, 0, 0.7021], ["Te", "2a", 0.3114, 0, 0.3216], ["Te", "2a", 0.568, 0, 0.2485], ["Te", "2a", 0.8093, 0, 0.7967]], "relaxed_in": "r²SCAN+rVV10", "starting_structure": "a calculated one from the Alexandria database"}, "ground_state": {"method": "r²SCAN+rVV10", "program": "our DFT code", "energy_above_hull_meV_per_atom": 27, "magnetic_order": "none"}, "run_times": {"this_property": ["Our DFT code, r²SCAN+rVV10 single point with Bader charges (8 atoms, 192 k-points): 44 s on 4 vCPUs (AMD EPYC)."]}}